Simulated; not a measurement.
{"formula": "BiSb3Te3S3", "space_group": "Cm", "property": "Seebeck coefficient against doping and temperature", "of": {"carriers": "holes"}, "method": {"name": "Boltzmann equation at a constant relaxation time, on r²SCAN's bands with spin–orbit coupling and without rVV10", "program": "The DFT code and BoltzTraP2 26.3.1", "known_error": "In our tests on six undoped semimetals at 300 K, it had the wrong sign in four, and missed the measured coefficients by 9 to 177 μV/K. In later tests with the DFT code on ScAs and WSi₂, whose bands overlap by over 1 eV, it had the right signs, and missed their small coefficients by up to 7 μV/K. In our tests on 18 doped crystals with gaps under 1 eV in r²SCAN, it missed 76 measured coefficients by 24 μV/K in the median, and nine in ten by under 100. Our checks add no k-points between the lines that a note describes, so a value can occasionally be off by several times what they show, above all where many bands cross near an edge, as in a supercell."}, "notes": ["The undoped values hang on the gap, and the coefficient above all on the assumption that electrons and holes have the same relaxation time.", "Each mass is that of one parabolic band with as many holes and the same conductivity or Seebeck coefficient. Those are of the holes alone, and count the undoped crystal's own among them.", "The values without an axis are for grains of all orientations side by side. In so low a symmetry the axes are the conductivity's principal ones, which are found anew at each doping and temperature.", "While one sign of carrier conducts, the coefficient depends on how the relaxation time changes with energy, and not on its length. The second set of values has scattering in proportion to the density of states, which in doped crystals missed measurements by more, nearly always falling short, and sometimes had the wrong sign.", "Doping only moves the Fermi level in the static crystal's bands, which is crude at 10²¹ per cm³. Phonon drag and polarons are left out, and whether the crystal can be so doped or so heated isn't calculated.", "The remaining notes are on the crystal's structure and ground state.", "The ground state's two gaps alone don't show whether spin–orbit coupling has inverted the bands.", "Without spin–orbit coupling, the gap in r²SCAN+rVV10 of a compound of Pb, Bi or Po can be far wider than the real one, as it is in PbTe and Bi₂Te₃.", "With spin–orbit coupling a gap in r²SCAN+rVV10 is usually too narrow, unless the bands are inverted, so it needn't be nearer the real one than the gap without."], "caution": "Some of these results are doubtful; see the notes after them.", "structure": {"cell": {"a": 20.288, "b": 4.116, "c": 7.189, "beta": 97.54}, "sites": [["Bi", "2a", 0, 0, 0], ["Sb", "2a", 0.1739, 0, 0.3884], ["Sb", "2a", 0.4909, 0, 0.5049], ["Sb", "2a", 0.6637, 0, 0.9106], ["Te", "2a", 0.4063, 0, 0.7968], ["Te", "2a", 0.757, 0, 0.5866], ["Te", "2a", 0.9064, 0, 0.3058], ["S", "2a", 0.0842, 0, 0.715], ["S", "2a", 0.2341, 0, 0.0977], ["S", "2a", 0.5848, 0, 0.1845]], "relaxed_in": "r²SCAN+rVV10", "starting_structure": "a calculated one, made by putting other elements into a structure from the Materials Project or the Crystallography Open Database and relaxing it with the learned potential PET-OMat"}, "values": {"net_doping_per_cm3": [1e+18, 1e+19, 1e+20, 1e+21], "seebeck_coefficient_microvolt_per_K": {"300 K": [225, 106, 69, 40], "600 K": [58, 203, 145, 73], "900 K": [1, 134, 203, 100]}, "seebeck_coefficient_with_scattering_by_density_of_states_microvolt_per_K": {"300 K": [143, 28, -13, 4], "600 K": [30, 74, -3, -14], "900 K": [-13, 28, 22, -25]}, "seebeck_coefficient_by_axis_microvolt_per_K": {"best conducting": {"300 K": [223, 105, 70, 37], "600 K": [38, 200, 144, 65], "900 K": [-23, 113, 197, 90]}, "second": {"300 K": [228, 107, 67, 37], "600 K": [36, 203, 139, 69], "900 K": [-33, 120, 196, 96]}, "third": {"300 K": [228, 108, 72, 49], "600 K": [177, 212, 161, 94], "900 K": [182, 227, 229, 124]}}, "conductivity_over_relaxation_time_1e18_per_ohm_m_s": {"300 K": [0.18, 1.3, 7.8, 46], "600 K": [0.41, 1.1, 7.0, 41], "900 K": [1.2, 1.4, 5.9, 35]}, "conductivity_over_relaxation_time_by_axis_1e18_per_ohm_m_s": {"best conducting": {"300 K": [0.27, 1.9, 11, 66], "600 K": [0.63, 1.6, 10, 57], "900 K": [1.9, 2.1, 8.5, 48]}, "second": {"300 K": [0.19, 1.3, 8.0, 43], "600 K": [0.42, 1.1, 7.1, 38], "900 K": [1.3, 1.4, 5.8, 33]}, "third": {"300 K": [0.092, 0.67, 4.0, 30], "600 K": [0.18, 0.57, 3.8, 28], "900 K": [0.5, 0.69, 3.4, 25]}}, "undoped_seebeck_coefficient_microvolt_per_K": {"300 K": -29, "600 K": -22, "900 K": -16}, "undoped_seebeck_coefficient_with_scattering_by_density_of_states_microvolt_per_K": {"300 K": -3, "600 K": -7, "900 K": -18}, "undoped_seebeck_coefficient_by_axis_microvolt_per_K": {"best conducting": {"300 K": -46, "600 K": -43, "900 K": -40}, "second": {"300 K": -67, "600 K": -57, "900 K": -51}, "third": {"300 K": 133, "600 K": 151, "900 K": 173}}, "undoped_conductivity_over_relaxation_time_1e18_per_ohm_m_s": {"300 K": 0.043, "600 K": 0.4, "900 K": 1.2}, "undoped_conductivity_over_relaxation_time_by_axis_1e18_per_ohm_m_s": {"best conducting": {"300 K": 0.066, "600 K": 0.62, "900 K": 1.9}, "second": {"300 K": 0.045, "600 K": 0.42, "900 K": 1.3}, "third": {"300 K": 0.018, "600 K": 0.16, "900 K": 0.49}}, "undoped_carriers_of_each_sign_per_cm3": {"300 K": 1.1e+17, "600 K": 1.6e+18, "900 K": 7.2e+18}, "fermi_level_below_the_valence_band_top_eV": {"300 K": [0.0, 0.1, 0.27, 0.47], "600 K": [-0.04, 0.05, 0.23, 0.45], "900 K": [-0.06, -0.01, 0.17, 0.42]}, "conductivity_mass_in_electron_masses": {"300 K": [0.16, 0.22, 0.36, 0.61], "600 K": [0.24, 0.27, 0.4, 0.69], "900 K": [0.37, 0.38, 0.48, 0.8]}, "seebeck_mass_in_electron_masses": {"300 K": [0.13, 0.18, 0.51, 1.3], "600 K": [0.23, 0.27, 0.63, 1.3], "900 K": [0.46, 0.49, 0.74, 1.2]}, "highest_power_factor_over_relaxation_time_1e10_W_per_m_K2_s": {"300 K": 12, "600 K": 27, "900 K": 40}, "doping_at_that_power_factor_per_cm3": {"300 K": 5e+20, "600 K": 5e+20, "900 K": 5e+20}, "seebeck_coefficient_at_that_power_factor_microvolt_per_K": {"300 K": 67, "600 K": 107, "900 K": 135}, "with_a_coefficient_of_at_least_100_microvolt_per_K": {"highest_power_factor_over_relaxation_time_1e10_W_per_m_K2_s": {"300 K": 1.5}, "doping_at_that_power_factor_per_cm3": {"300 K": 1e+19}, "seebeck_coefficient_at_that_power_factor_microvolt_per_K": {"300 K": 101}}, "gap_of_these_bands_eV": 0.12}, "ground_state": {"method": "r²SCAN+rVV10", "program": "dft", "energy_above_hull_meV_per_atom": 31, "magnetic_order": "none"}, "notes_on_the_results": {"notes": ["The undoped crystal's own electrons and holes change the coefficient by 10 μV/K or more up to 10¹⁸ per cm³ at 300 K, up to 10¹⁹ at 600 K and up to 10¹⁹ at 900 K, and the second set's often at heavier doping and lower temperature too. Those values hang on the gap, and on giving electrons and holes the same relaxation time. r²SCAN usually makes a gap too narrow. HSE06 gives these bands a gap of 0.27 eV.", "The bands have a gap of 0.12 eV, against a gap of 0.36 eV without spin–orbit coupling. A narrow gap or an overlap can change much with the method, and these results with it.", "Within 0.3 eV of their top, the valence bands have maxima at Γ (one valley).", "The sums count the calculated bands' states within 1.2 eV of the band edges, with BoltzTraP2's limit on the Fermi function's argument (fd._FD_XMAX) set to 60. For the second set, our script finds the mean squared velocity at each energy in bins of 0.005 meV, on up to eight randomly shifted k-meshes.", "BoltzTraP2 interpolated the bands from 1,236 k-points that symmetry leaves distinct, and misses further points near the edges by about 1 meV. The crystal's lattice planes lie up to 10.1 Å apart, so each k-point near a band edge was put on a line of 16 across the zone, at right angles to those planes. As a check, the sums were repeated with lines of half as many, and with a Fourier series that is smoother from one line to the next, and on a coarser mesh of the interpolated bands, each time with other random shifts. That changes the given tables of Seebeck coefficients and conductivities by 1% or less, with a coefficient's size taken as at least 86 μV/K and at most 500.", "The highest power factor is sought among the dopings of 10¹⁷ to 10²¹ per cm³ that give the coefficient the carriers' own sign, and leave the Fermi level within 0.5 eV of the gap. At 300 K its coefficient is under 100 μV/K in size, so the carriers' own conduction of heat would leave a poor thermoelectric.", "The remaining notes are on the crystal's structure and ground state.", "The crystal's relaxation moved far from the starting structure."]}, "run_times": {"this_property": ["r²SCAN single point, 2 runs (10 atoms): 13 s (36 k-points) and 34 s (144 k-points) on 4 vCPUs.", "r²SCAN single point with band energies (10 atoms, 100 k-points, bands at 127 k-points): 41 s on 4 vCPUs (AMD EPYC 9R45).", "r²SCAN single point with band energies (10 atoms, 100 k-points, bands at 5 k-points): 3 s on one H100 GPU.", "r²SCAN+SOC single point with band energies, 4 runs (10 atoms, 80 k-points): from 78 s (bands at 46 k-points) to 1.8 min (bands at 50 k-points) on 16 vCPUs (Intel Xeon), summing to 5.7 min.", "r²SCAN+SOC single point with band energies, 4 runs (10 atoms, 80 k-points): from 5.5 min (bands at 244 k-points) to 10 min (bands at 245 k-points) on 16 vCPUs (Intel Xeon), summing to 28 min.", "BoltzTraP2, band interpolation and Boltzmann transport, 4 runs (10 atoms, 14 bands): from 43 s (743 irreducible k-points) to 71 s (1,236 irreducible k-points) on 4 vCPUs, summing to 3.8 min.", "BoltzTraP2, band interpolation and search for valleys (10 atoms, 14 bands, 265 irreducible k-points): 10 s on 4 vCPUs (Intel Xeon).", "Together these used 9.4 vCPU-hours and 3 s of an H100."]}}